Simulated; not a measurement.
{"formula": "C12H8ClNO2S2", "space_group": "P-1", "property": "relaxed structure and formation energy", "method": {"name": "r²SCAN+rVV10", "program": "dft", "known_error": "On molecular and organic crystals with hydrogen in our tests, none with a Hubbard U, it put 14 formation energies 0.1 eV per atom below their measured enthalpies, and made volumes 5% too small, on average. Its competing phases and elements may have used any of our builds. Put on one zero, their energies agreed within 0.13 meV per atom in nine of ten, but about one magnetic run in fifty ended in another state."}, "notes": ["The hull is built from a list of measured and predicted phases of these elements, in the same method. Most of those were relaxed by a learned potential and then loosely by DFT, which in a few left the potential's cell as it was.", "The formation energy leaves out zero-point energy, which matters with so much hydrogen.", "The cohesive energy is relative to free atoms, and not to free molecules.", "An organic compound can lie far above the hull and still keep, since its bonds change only over high barriers.", "The groups are judged by their atoms' distances, and leave out bonds to metals.", "A label such as C1 counts that element's sites, in the structure's order.", "The formation energy is relative to graphite, H₂ molecules, O₂ molecules, N₂ molecules, orthorhombic S₈ and Cl₂ molecules.", "Our list of phases has no other structure of this formula, so none was compared."], "caution": "Some of these results are doubtful; see the notes after them.", "values": {"formation_energy_eV_per_atom": -0.022, "energy_above_hull_meV_per_atom": 387, "cohesive_energy_eV_per_atom": 4.99, "band_gap_eV": 1.67, "gap_is_direct": false, "least_direct_gap_eV": 1.7, "density_g_per_cm3": 1.69, "volume_Å3_per_atom": 11.25, "magnetic_order": "none", "covalent_groups_of_non_metals_per_formula_unit": {"C12H8ClNO2S2": 1}, "dimensions_of_bonding": 0, "is_polar": false, "nearest_neighbours_Å": {"C–H": 1.08, "O–N": 1.23, "C–C": 1.38, "C–Cl": 1.74, "C–S": 1.78}, "neighbours": {"C1, C2, C4, C6, C7, C8, C10 and C12": "1 H at 1.08 to 1.09 Å and 2 C at 1.38 to 1.40 Å (C–C–C 119 to 121°)", "C3 and C11": "2 C at 1.39 to 1.41 Å (117 to 120° apart) and 1 S at 1.78 Å", "C5": "2 C at 1.39 Å (121° apart) and 1 Cl at 1.74 Å", "C9": "2 C at 1.40 and 1.41 Å and 1 N at 1.44 Å", "H1, H2, H3, H4, H5, H6, H7 and H8": "1 C at 1.08 to 1.09 Å", "O1 and O2": "1 N at 1.23 to 1.24 Å", "N": "2 O at 1.23 and 1.24 Å (123° apart) and 1 C at 1.44 Å", "S1 and S2": "1 C at 1.78 Å and 1 S at 2.05 Å (C–S–S 103 to 105°)", "Cl": "1 C at 1.74 Å"}, "lowest_mixture_of_other_formulas": [{"formula": "C", "share_of_atoms": 0.462}, {"formula": "H2O", "space_group": "R-3", "share_of_atoms": 0.231, "formation_energy_eV_per_atom": -1.067, "structure_is_from": "the Materials Project"}, {"formula": "NH4Cl", "space_group": "P-43m", "share_of_atoms": 0.231, "formation_energy_eV_per_atom": -0.706, "structure_is_from": "the Materials Project"}, {"formula": "S", "share_of_atoms": 0.077}], "energy_above_that_mixture_meV_per_atom": 387}, "structure": {"cell": {"a": 6.868, "b": 7.743, "c": 11.32, "alpha": 81.56, "beta": 80.1, "gamma": 84.41}, "sites": [["C", "2i", 0.0136, 0.2128, 0.4052], ["C", "2i", 0.039, 0.2942, 0.6336], ["C", "2i", 0.1414, 0.6806, 0.4091], ["C", "2i", 0.1539, 0.721, 0.5237], ["C", "2i", 0.192, 0.1873, 0.4492], ["C", "2i", 0.2069, 0.2277, 0.5625], ["C", "2i", 0.229, 0.9055, 0.8813], ["C", "2i", 0.2394, 0.0597, 0.9264], ["C", "2i", 0.2411, 0.7461, 0.9564], ["C", "2i", 0.2605, 0.0529, 0.0473], ["C", "2i", 0.2674, 0.736, 0.078], ["C", "2i", 0.2746, 0.8947, 0.1212], ["H", "2i", 0.006, 0.1843, 0.3154], ["H", "2i", 0.0512, 0.3316, 0.7204], ["H", "2i", 0.2105, 0.9041, 0.7885], ["H", "2i", 0.231, 0.1846, 0.8697], ["H", "2i", 0.2687, 0.1727, 0.0845], ["H", "2i", 0.293, 0.6992, 0.5588], ["H", "2i", 0.2952, 0.8939, 0.2139], ["H", "2i", 0.3481, 0.2098, 0.5946], ["O", "2i", 0.2139, 0.5977, 0.7982], ["O", "2i", 0.2207, 0.4505, 0.9756], ["N", "2i", 0.2242, 0.5897, 0.906], ["S", "2i", 0.2888, 0.5324, 0.1723], ["S", "2i", 0.3664, 0.6002, 0.3251], ["Cl", "2i", 0.4026, 0.1096, 0.3578]], "relaxed_in": "r²SCAN+rVV10", "before_relaxation": {"source": "a measured one from the Crystallography Open Database", "space_group": "P-1", "cell": {"a": 7.043, "b": 7.831, "c": 11.371, "alpha": 82.58, "beta": 80.69, "gamma": 83.19}, "sites": [["C", "2i", 0.0176, 0.2095, 0.4078], ["C", "2i", 0.0407, 0.298, 0.6332], ["C", "2i", 0.1364, 0.6816, 0.4087], ["C", "2i", 0.1475, 0.7257, 0.5219], ["C", "2i", 0.1923, 0.1898, 0.4508], ["C", "2i", 0.2061, 0.2329, 0.5626], ["C", "2i", 0.2308, 0.8958, 0.8829], ["C", "2i", 0.2401, 0.0492, 0.9281], ["C", "2i", 0.2429, 0.7413, 0.9573], ["C", "2i", 0.2611, 0.0456, 0.0473], ["C", "2i", 0.2675, 0.7331, 0.0782], ["C", "2i", 0.2747, 0.8916, 0.121], ["H", "2i", 0.0109, 0.1788, 0.3305], ["H", "2i", 0.0484, 0.3288, 0.7103], ["H", "2i", 0.2163, 0.896, 0.8012], ["H", "2i", 0.2321, 0.1559, 0.8781], ["H", "2i", 0.2663, 0.1511, 0.079], ["H", "2i", 0.2683, 0.7114, 0.5508], ["H", "2i", 0.2893, 0.8932, 0.2024], ["H", "2i", 0.3274, 0.2182, 0.591], ["O", "2i", 0.2185, 0.5925, 0.7978], ["O", "2i", 0.2232, 0.4477, 0.9725], ["N", "2i", 0.2267, 0.5838, 0.9051], ["S", "2i", 0.2875, 0.5329, 0.1731], ["S", "2i", 0.3593, 0.6017, 0.326], ["Cl", "2i", 0.4, 0.1124, 0.3599]]}}, "measured": ["Measured at 150 K: a = 7.043 Å, b = 7.831 Å, c = 11.371 Å, α = 82.58°, β = 80.69° and γ = 83.19° (Glidewell et al., Acta Crystallographica B, 2000; COD 2102153). The relaxed volume is 4.2% smaller. In the measured cell, the relaxed fractional coordinates put every atom but H within 0.09 Å of its measured place, and every H within 0.24 Å. A measured place of H is often rough, above all where it was found with X-rays, which hardly see H and put it too near the atom that it is bonded to."], "notes_on_the_results": {"notes": ["DFT reaches this structure both by itself and after a learned potential has taken the relaxation's first steps. No distortion of lower symmetry was looked for, except any that an order of spins or orbitals brings, so the crystal may be unstable against one.", "The strongest bonds, judged by their lengths, form separate C₁₂H₈O₂NS₂Cl groups, and the shortest contact between those is H–H at 2.26 Å. Between atoms other than H it is O–O at 3.03 Å.", "No moments survive from a start with parallel spins.", "The band gap is indirect, from the zone-boundary point k = (0, 0.5, 0.5) to a point near k = (−0.28, 0.3, 0.39). At their nearest, the two edges' k-points lie 0.29 Å⁻¹ apart. The least direct gap lies at a point near k = (−0.29, 0.39, 0.24). Here k is in the reciprocal axes of the conventional cell.", "In our tests on crystals of molecules, so narrow a gap in r²SCAN+rVV10 was typically 25 to 40% narrower than HSE06's, which may itself be too narrow."]}, "run_times": {"relaxation_and_ground_state": ["The learned potential PET-MAD, first guess at the structure, which DFT may not use (52 atoms): 30 s on 4 vCPUs (AMD EPYC).", "r²SCAN+rVV10 single point, 2 runs (52 atoms, 18 k-points, spin-polarised): 12 s each on 16 vCPUs (AMD EPYC).", "r²SCAN+rVV10 relaxation, 5 runs (52 atoms): from 11 s (18 k-points, 2 steps) to 33 s (18 k-points, 12 steps) on 16 vCPUs (AMD EPYC), summing to 1.8 min.", "r²SCAN+rVV10 single point with band energies, 2 runs (52 atoms, 18 k-points): 12 s (bands at 23 k-points) and 25 s (bands at 74 k-points) on 16 vCPUs.", "Together these used 47 vCPU-minutes."]}}